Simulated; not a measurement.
{"formula": "BaAuGe", "space_group": "P-6m2", "property": "optical response and colour of a metal", "method": {"name": "r²SCAN", "program": "dft", "known_error": "In our tests on 21 metals, its reflectance near 633 nm missed the measured one by 4 percentage points in the median, but by 19 to 28 in copper, TiN and AuAl₂, and in an earlier test by 38 in VN."}, "notes": ["The spectrum is that of independent particles, without local fields or spin–orbit coupling. The free electrons' damping isn't calculated, but taken as 0.1 eV. The transitions between bands are smeared by 0.1 eV, and their lifetimes, which would smooth peaks and dips, are left out.", "A reflectance is a flat surface's at normal incidence, and the colour is that of its mirror reflection in daylight. They and ε are means over polarisations. The film is free-standing and has that mean ε, and the sunlight is AM1.5G. The sphere is far smaller than the wavelength, and a value for a range is a mean over photon energy. The dip is the lowest clear local minimum from 390 to 750 nm, and its place is only rough.", "r²SCAN puts the filled d bands of Au too high, so any transitions from them begin too low, in a true metal by some tenths of an eV.", "The lowest plasmon is taken as the first energy at which ε₁ rises through zero with an ε₂ under 2, or under 5 if that zero is sharp. The strongest peak of energy loss can lie far higher."], "caution": "The crystal's structure or ground state is in some doubt; see the notes after the results.", "structure": {"cell": {"a": 4.47, "c": 4.897}, "sites": [["Ba", "1a", 0, 0, 0], ["Au", "1d", "1/3", "2/3", 0.5], ["Ge", "1f", "2/3", "1/3", 0.5]], "relaxed_in": "r²SCAN", "starting_structure": "a guess, made by putting other elements into a known structure and scaling its cell"}, "values": {"unscreened_plasma_energy_of_free_electrons_eV": 4.11, "least_unscreened_plasma_energy_over_polarisations_eV": 1.7, "polarisation_of_plasmon_and_onset": "across c", "lowest_plasmon_eV": 2.91, "interband_onset_eV": null, "width_of_clear_window_above_plasmon_eV": 0.0, "reflectance_percent": {"450 nm": 42, "550 nm": 59, "633 nm": 54, "650 nm": 55}, "permittivity_at_633_nm": {"ε1": -3.4, "ε2": 13}, "dip_in_reflectance": {"wavelength_nm": 410, "reflectance_percent": 17}, "interband_ε2": {"0.5 eV": 7.8, "0.75 eV": 6.3, "1 eV": 6.0, "1.25 eV": 27, "1.5 eV": 23, "2 eV": 13, "3 eV": 3.2, "5 eV": 7.2}, "plasmonic_quality_−ε1/ε2_at_633_nm": 0.27, "colour_CIELAB": {"L*": 80, "a*": -11, "b*": 17, "C*": 20}, "sunlight_absorbed_by_an_opaque_piece_percent": 49, "daylight_through_a_10_nm_film_percent": 40, "width_of_hyperbolic_range_eV": 0.24, "absorption_of_a_small_sphere_in_water_um2_per_um3": {"400 to 700 nm": 29, "700 to 1350 nm": 5.1}, "mean_interband_ε2_from_800_to_2500_nm": 14}, "ground_state": {"method": "r²SCAN", "program": "dft", "energy_above_hull_meV_per_atom": 37, "magnetic_order": "none"}, "notes_on_the_results": {"notes": ["The free electrons' plasma energy is 4.11 eV (4.9 across c and 1.7 along c). The plasmon is given for light polarised across c, where the crystal conducts best. That polarisation's ε₁ first rises through zero at 0.96 eV, but with an ε₂ of 9.8 that is too damped to count as a plasmon. The lowest zero that is sharp, or has little loss, is the plasmon at 2.91 eV. By axis, the lowest plasmons are: 2.91 eV (a zero at 0.96 eV is too damped) across c and 7.96 eV (a zero at 0.48 eV is too damped) along c.", "Up to 8 eV, the mean ε₂ of the transitions between bands has local peaks of 26 at 1.4 eV and 7.6 at 5.1 eV. For light polarised across c, the ε₂ of the transitions between bands is already over 1 at 0.3 eV, the lowest energy that is looked at, so no onset is given. It is over 1 at the plasmon, so no clear window, in which it would stay under 1, opens there.", "At 633 nm, by axis, ε is −9.2 + 15i across c and 8.2 + 8.0i along c. Depending on the polarisation, it reflects 64% across c and 33% along c, a contrast of 31 points.", "Between 0.5 and 5 eV, a small sphere of it in water absorbs with its most prominent peak at 2.72 eV, where its cross-section for each volume is 79 μm² per μm³ and ε is −3.1 + 2.7i for the polarisation that absorbs most. The sphere's plasmon needs ε₁ near −3.5 and a small ε₂.", "From 0.59 eV to 0.83 eV the crystal is hyperbolic: ε₁ is negative for one polarisation and positive for another, and in both larger in size than ε₂. The loss matters least at 0.66 eV, where ε is −33 + 18i across c and 5.5 + 2.8i along c. Its lower end is set by the positive ε₁, and just beyond it ε is 3.4 + 3.7i along c. Its upper end is set by the negative ε₁, and just beyond it ε is −12 + 12i across c.", "The remaining notes are on the crystal's structure and ground state.", "The crystal's relaxation moved far from the starting structure."]}, "run_times": {"this_property": ["r²SCAN single point with independent-particle optics (3 atoms, 900 k-points, 51 bands, k·p interpolation between the k-points): 30 s on 4 vCPUs (Intel Xeon)."]}}